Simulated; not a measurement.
{"formula": "C15H18O2", "space_group": "P-1", "property": "relaxed structure and formation energy", "method": {"name": "r²SCAN+rVV10", "program": "dft", "known_error": "On molecular and organic crystals with hydrogen in our tests, none with a Hubbard U, it put 14 formation energies 0.1 eV per atom below their measured enthalpies, and made volumes 5% too small, on average. Its competing phases and elements may have used any of our builds. Put on one zero, their energies agreed within 0.13 meV per atom in nine of ten, but about one magnetic run in fifty ended in another state."}, "notes": ["The hull is built from a list of measured and predicted phases of these elements, in the same method. Most of those were relaxed by a learned potential and then loosely by DFT, which in a few left the potential's cell as it was.", "The formation energy leaves out zero-point energy, which matters with so much hydrogen.", "The cohesive energy is relative to free atoms, and not to free molecules.", "An organic compound can lie far above the hull and still keep, since its bonds change only over high barriers.", "The groups are judged by their atoms' distances, and leave out bonds to metals.", "A label such as C1 counts that element's sites, in the structure's order.", "The formation energy is relative to graphite, H₂ molecules and O₂ molecules.", "Our list of phases has no other structure of this formula, so none was compared.", "In a crystal of molecules, the gap in r²SCAN+rVV10 was typically 35 to 45% narrower than by G₀W₀ in our tests."], "caution": "Some of these results are doubtful; see the notes after them.", "structure": {"cell": {"a": 5.425, "b": 11.327, "c": 11.327, "alpha": 113.61, "beta": 99.44, "gamma": 88.62}, "sites": [["C", "2i", 0.0177, 0.1902, 0.1231], ["C", "2i", 0.0481, 0.8576, 0.686], ["C", "2i", 0.091, 0.2134, 0.9277], ["C", "2i", 0.0941, 0.6727, 0.4716], ["C", "2i", 0.0981, 0.2113, 0.2617], ["C", "2i", 0.0946, 0.3462, 0.6517], ["C", "2i", 0.1297, 0.8094, 0.5702], ["C", "2i", 0.1706, 0.2298, 0.0561], ["C", "2i", 0.1252, 0.4873, 0.7468], ["C", "2i", 0.1438, 0.8439, 0.1381], ["C", "2i", 0.2171, 0.868, 0.9445], ["C", "2i", 0.2829, 0.8958, 0.539], ["C", "2i", 0.298, 0.2876, 0.3379], ["C", "2i", 0.2962, 0.8854, 0.0738], ["C", "2i", 0.3046, 0.5095, 0.8725], ["H", "2i", -0.0582, 0.5227, 0.7698], ["H", "2i", 0.0353, 0.6118, 0.5172], ["H", "2i", 0.0302, 0.288, 0.6989], ["H", "2i", 0.1014, 0.9574, 0.7499], ["H", "2i", 0.2146, 0.2436, 0.8779], ["H", "2i", 0.1889, 0.545, 0.6985], ["H", "2i", 0.2737, 0.6397, 0.4411], ["H", "2i", 0.2056, 0.8568, 0.2387], ["H", "2i", 0.2759, 0.3103, 0.6257], ["H", "2i", 0.3554, 0.273, 0.104], ["H", "2i", 0.2351, 0.4593, 0.926], ["H", "2i", 0.3418, 0.8983, 0.8952], ["H", "2i", 0.3548, 0.2967, 0.4373], ["H", "2i", 0.4118, 0.3399, 0.3031], ["H", "2i", 0.3283, 0.6117, 0.9376], ["H", "2i", 0.4091, 0.0672, 0.5876], ["H", "2i", 0.479, 0.9302, 0.1243], ["H", "2i", 0.5111, 0.5265, 0.1476], ["O", "2i", 0.2904, 0.0197, 0.6154], ["O", "2i", 0.3988, 0.8523, 0.4462]], "relaxed_in": "r²SCAN+rVV10", "before_relaxation": {"source": "a measured one from the Crystallography Open Database", "space_group": "P-1", "cell": {"a": 5.649, "b": 11.504, "c": 11.517, "alpha": 111.8, "beta": 99.48, "gamma": 90.09}, "sites": [["C", "2i", 0.0014, 0.1934, 0.1264], ["C", "2i", 0.051, 0.8591, 0.6851], ["C", "2i", 0.0609, 0.2127, 0.9329], ["C", "2i", 0.0808, 0.6802, 0.4775], ["C", "2i", 0.0919, 0.2089, 0.2607], ["C", "2i", 0.1099, 0.3335, 0.6381], ["C", "2i", 0.1264, 0.8132, 0.5729], ["C", "2i", 0.1466, 0.2257, 0.0565], ["C", "2i", 0.1658, 0.4685, 0.7286], ["C", "2i", 0.168, 0.8313, 0.1238], ["C", "2i", 0.2209, 0.859, 0.9351], ["C", "2i", 0.2784, 0.8969, 0.5391], ["C", "2i", 0.2916, 0.2761, 0.3279], ["C", "2i", 0.3011, 0.8726, 0.0607], ["C", "2i", 0.3591, 0.4817, 0.8406], ["H", "2i", 0.0206, 0.5021, 0.7591], ["H", "2i", 0.0299, 0.6271, 0.5188], ["H", "2i", 0.0542, 0.2851, 0.6829], ["H", "2i", 0.0938, 0.9434, 0.7343], ["H", "2i", 0.1626, 0.2347, 0.8875], ["H", "2i", 0.2173, 0.5174, 0.6833], ["H", "2i", 0.2301, 0.6509, 0.4492], ["H", "2i", 0.2298, 0.8326, 0.2043], ["H", "2i", 0.2562, 0.2992, 0.6096], ["H", "2i", 0.3045, 0.2567, 0.0932], ["H", "2i", 0.3058, 0.4368, 0.8882], ["H", "2i", 0.3218, 0.8863, 0.8929], ["H", "2i", 0.3443, 0.2812, 0.4106], ["H", "2i", 0.38, 0.3185, 0.2926], ["H", "2i", 0.3916, 0.5689, 0.8941], ["H", "2i", 0.4036, 0.0528, 0.596], ["H", "2i", 0.4524, 0.9118, 0.1015], ["H", "2i", 0.4971, 0.552, 0.189], ["O", "2i", 0.3015, 0.0158, 0.6151], ["O", "2i", 0.3795, 0.8562, 0.4471]]}}, "values": {"formation_energy_eV_per_atom": -0.166, "energy_above_hull_meV_per_atom": 145, "cohesive_energy_eV_per_atom": 4.83, "band_gap_eV": 2.76, "gap_is_direct": true, "least_direct_gap_eV": 2.76, "density_g_per_cm3": 1.22, "volume_Å3_per_atom": 8.98, "magnetic_order": "none", "covalent_groups_of_non_metals_per_formula_unit": {"C15H18O2": 1}, "dimensions_of_bonding": 0, "is_polar": false, "nearest_neighbours_Å": {"H–O": 1.01, "C–H": 1.08, "C–O": 1.24, "C–C": 1.35}, "neighbours": {"C1, C5 and C7": "3 C at 1.35 to 1.50 Å", "C2, C3, C8, C10, C11 and C14": "1 H at 1.08 Å and 2 C at 1.35 to 1.46 Å (C–C–C 119 to 127°)", "C4, C6 and C9": "2 H at 1.09 to 1.10 Å (105 to 108° apart) and 2 C at 1.50 to 1.53 Å (C–C–C 111 to 114°)", "C12": "2 O at 1.24 and 1.32 Å (122° apart) and 1 C at 1.48 Å", "C13": "2 H at 1.08 Å (117° apart) and 1 C at 1.35 Å", "C15": "3 H at 1.09 Å and 1 C at 1.52 Å", "H1, H2, H3, H4, H5, H6, H7, H8, H9, H10, H11, H12, H13, H14, H15, H17 and H18": "1 C at 1.08 to 1.10 Å", "H16": "1 O at 1.01 Å, facing 1 O at 1.59 Å (O–H···O 176°)", "O1": "1 H at 1.01 Å and 1 C at 1.32 Å", "O2": "1 C at 1.24 Å"}, "lowest_mixture_of_other_formulas": [{"formula": "CH4", "space_group": "I-43m", "share_of_atoms": 0.5, "formation_energy_eV_per_atom": -0.258, "structure_is_from": "the Materials Project"}, {"formula": "C", "share_of_atoms": 0.329}, {"formula": "H2O", "space_group": "R-3", "share_of_atoms": 0.171, "formation_energy_eV_per_atom": -1.067, "structure_is_from": "the Materials Project"}], "energy_above_that_mixture_meV_per_atom": 145}, "measured": ["Measured at an unlisted temperature: a = 5.649 Å, b = 11.504 Å, c = 11.517 Å, α = 111.80°, β = 99.48° and γ = 90.09° (Zheng et al., Organic Chemistry Frontiers, 2018; COD 1554311). The relaxed volume is 8.1% smaller. In the measured cell, the relaxed fractional coordinates put the farthest atom 0.70 Å from its measured place."], "notes_on_the_results": {"notes": ["DFT reaches this structure both by itself and after a learned potential has taken the relaxation's first steps. No distortion of lower symmetry was looked for, except any that an order of spins or orbitals brings, so the crystal may be unstable against one.", "The crystal's relaxation moved far from the starting structure.", "Its volume ends 8% smaller than in the measured structure from which it began. The calculation leaves out thermal and zero-point expansion.", "The strongest bonds, judged by their lengths, form separate C₁₅H₁₈O₂ groups, and the shortest contact between those is H–O at 1.59 Å. Between atoms other than H it is O–O at 2.60 Å.", "No moments survive from a start with parallel spins.", "The band gap is direct, at the zone-boundary point k = (0.5, −0.5, 0). Here k is in the reciprocal axes of the conventional cell."]}, "run_times": {"relaxation_and_ground_state": ["The learned potential PET-MAD, first guess at the structure, which DFT may not use (70 atoms): 2.3 min on 4 vCPUs (AMD EPYC).", "r²SCAN+rVV10 single point, 2 runs (70 atoms, 16 k-points, spin-polarised): 18 s each on 16 vCPUs (AMD EPYC).", "r²SCAN+rVV10 relaxation, 5 runs (70 atoms): from 10 s (16 k-points, 2 steps) to 33 s (16 k-points, 12 steps) on 16 vCPUs, summing to 2.1 min.", "r²SCAN+rVV10 single point with band energies, 2 runs (70 atoms, 16 k-points): 11 s (bands at 24 k-points) and 19 s (bands at 82 k-points) on 16 vCPUs (AMD EPYC).", "Together these used 60 vCPU-minutes."]}}